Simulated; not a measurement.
{"material": "amorphous SiO₂/largely crystalline HfO₂ with an oxide layer of Al, at 3.6×10¹⁴ cations/cm²", "family": "thinner and thicker dipole layers between amorphous silica and largely crystalline hafnia", "design": {"dopant": "Al", "codopant": null, "share": 50, "cations": 4}, "added_cations_1e14_per_cm2": {"Al": 3.63}, "method": "Learned potentials made this structure. NEP89 quenched the two films, and PET-MAD relaxed them, and then, with every mass set to 25 u, melted the middle of the stack at 5000 K, held it at 3200 K for 4.5 ps, cooled it to 1400 K in 9 ps and then to 100 K, and relaxed it. r²SCAN at 500 eV (PAW, Γ point, dipole correction) then relaxed it for up to 12 steps, towards 0.12 eV/Å. Atoms tagged 0 stayed where the potentials put them, and those tagged 2 moved as one body. The undoped stacks' and crystalline oxides' values were calculated beforehand in the DFT code, with the same PAW files. A threshold shift is the vacuum step of a blank, which is the same stack with a layer of HfO₂, less this stack's. The blank's layer has as many cations as this one. What HSE06 adds to the blank is taken from a blank with eight. No cell was tested for whether bonds still join the silica to the hafnia.", "check_against_measurements": "At this dose the method failed its check. With La, Al and Y, mean shifts from the blank were 0.165 V off, where predicting no shift gives 0.166, though the three came out in the measured order. From the stack with no layer, which wasn't the check's zero, they were 0.05 V off. The measured values were interpolated or scaled from other doses, and the other elements and quantities are unchecked at this one. Measured with Al alone, in other stacks: +40 mV for each 10¹⁴/cm² (Suarez-Segovia et al., IEEE Electron Device Letters), and +0.12 V for 0.56 nm of its oxide (Zheng et al., IEEE Transactions on Electron Devices, 2022).", "limits": "There is no silicon channel, gate metal or fixed charge, and the layer was put at the interface by hand. The potentials have no explicit long-range electrostatics. PET-MAD's energies favour large dipoles more than r²SCAN's do, so it probably exaggerates differences between layers. The slab's free faces can set its gap. The melt's height is fixed by an assumed volume for each oxide, which the added thickness mostly repeats.", "note": "This is one small glass. Its step scatters from glass to glass by 0.6 to 1.2 V, depending on the layer, so only the mean of many is a prediction. A state's shares are as the DFT code divides it among the atoms, and another division would give other shares.", "zero_of_the_shifts": "The blank only adds HfO₂ to HfO₂, which should shift nothing, yet its vacuum step lies 0.21 ± 0.05 V from that of the stack with no layer, for an unknown cause. So the zero of these shifts is unsure by about that much, and those from the blank were mostly more negative than the measured ones.", "threshold_shift_of_all_cells_V": {"mean": 0.254, "standard_error": 0.081, "cells": 128, "mean_from_the_stack_with_no_layer": 0.468}, "r2SCAN": {"vacuum_step_hafnia_less_silica_eV": -1.706, "slab_gap_eV": 4.067, "highest_filled_state_shares": {"Si": 0.02, "O": 0.94, "Hf": 0.01, "Al": 0.03}, "lowest_empty_state_shares": {"Si": 0.0, "O": 0.43, "Hf": 0.56, "Al": 0.01}, "threshold_shift_V": 0.639, "largest_force_left_eV_per_angstrom": 0.1, "dopants": {"Al": {"effective_coordination_number": 3.64, "oxygen_bond_angstrom": 1.77, "share_of_its_oxygens_on_Si": 0.58, "share_of_its_oxygens_on_Hf": 0.33}}, "Si_O_Si_bridges": 43, "oxygens_on_one_Si": 10, "O_O_bonds": 0}, "structure_from_the_learned_potentials": {"cell_angstrom": [10.5, 10.5, 28.0], "elements": "Si Si Si O O Si O Si O O O O O Si O Si O Si O O O Si O O Si O O O O O Si Si Si O Si Si O Si O O O O Si O Si O O O O O Si Si O O O Si Si O O O Si O O Si O O O O O O O O Hf O O O Hf O O O O O O O O O O O Hf Hf O O O O Hf O Hf Hf Hf Hf Hf O O O O Hf O Hf O Hf Hf O O O O Hf O O Hf O Hf Hf Hf O O Hf Hf O Hf Hf O O O O Hf O O O O O O O O O O O O Al O Al Al O Al O", "tags": "1000001001111010101000100000111111001100000110100011111111101111011010001222122122122221111112211121212112121222112111222112211122122121112212211111111111", "positions_angstrom": [[4.41, 6.526, 12.163], [4.351, 6.326, 9.071], [2.448, 8.462, 8.222], [2.838, 4.144, 6.382], [7.627, 9.33, 5.525], [5.653, 1.527, 7.972], [5.017, 0.886, 9.309], [7.677, 0.293, 6.219], [6.146, 0.677, 6.652], [9.906, 3.165, 12.801], [8.729, 7.197, 12.647], [3.942, 6.391, 10.621], [3.812, 7.883, 12.786], [7.079, 5.138, 6.325], [8.487, 10.375, 12.034], [1.261, 4.443, 6.632], [1.634, 4.432, 11.071], [0.442, 7.311, 6.573], [3.256, 10.332, 11.165], [1.574, 8.473, 6.839], [0.241, 3.421, 5.831], [9.214, 2.897, 6.147], [7.944, 4.753, 12.131], [8.537, 1.519, 5.488], [8.112, 7.9, 6.155], [5.745, 7.101, 8.913], [7.882, 7.853, 7.776], [10.353, 6.924, 8.024], [9.683, 3.818, 10.25], [7.664, 1.858, 13.898], [0.018, 7.608, 9.497], [9.518, 10.203, 10.774], [7.643, 6.316, 11.863], [0.128, 6.221, 10.302], [7.291, 6.694, 8.765], [4.309, 4.074, 7.061], [3.613, 10.378, 13.749], [4.803, 0.938, 13.56], [3.362, 9.729, 8.57], [4.557, 2.524, 7.373], [8.149, 4.062, 5.763], [8.451, 0.153, 7.637], [8.473, 1.536, 8.505], [9.466, 8.713, 10.085], [3.542, 0.372, 9.652], [7.405, 5.312, 7.917], [1.431, 8.388, 9.481], [3.285, 7.091, 8.137], [7.002, 2.208, 8.575], [9.685, 7.836, 5.72], [3.073, 8.844, 13.852], [8.866, 3.501, 11.648], [7.841, 6.564, 10.256], [3.498, 5.294, 12.857], [7.752, 2.322, 11.409], [7.492, 1.113, 12.47], [1.86, 0.756, 11.214], [9.229, 0.955, 9.804], [0.53, 10.342, 11.297], [4.376, 4.826, 8.495], [1.846, 4.971, 12.607], [6.038, 6.502, 12.272], [0.329, 0.969, 14.541], [0.516, 4.68, 9.862], [0.984, 4.418, 8.252], [2.232, 1.372, 9.699], [3.457, 8.417, 15.346], [9.368, 2.627, 7.745], [4.394, 2.459, 13.247], [7.318, 6.586, 5.59], [1.026, 5.926, 5.994], [5.529, 4.662, 6.135], [1.31, 9.877, 18.413], [4.005, 6.357, 20.689], [6.492, 1.11, 22.448], [4.005, 9.856, 20.691], [6.99, 2.839, 18.454], [6.535, 6.357, 20.491], [1.288, 6.353, 20.512], [5.457, 4.691, 18.781], [6.492, 4.608, 22.446], [3.693, 1.103, 22.509], [7.796, 1.064, 18.226], [8.932, 8.104, 22.512], [1.247, 4.603, 22.468], [6.492, 8.113, 22.441], [9.262, 2.85, 20.697], [2.545, 0.954, 17.828], [6.633, 9.963, 18.423], [4.194, 7.936, 17.09], [5.262, 1.195, 18.835], [0.199, 4.619, 18.895], [5.117, 9.848, 17.03], [6.534, 9.864, 20.487], [2.544, 6.354, 22.092], [5.401, 1.183, 15.116], [1.632, 6.221, 18.366], [9.45, 4.618, 17.223], [10.38, 1.102, 20.992], [6.554, 2.967, 15.092], [7.785, 9.855, 22.076], [0.295, 6.244, 16.859], [1.289, 9.855, 20.511], [5.065, 4.389, 14.996], [3.264, 2.943, 16.057], [2.544, 2.852, 22.092], [9.74, 8.356, 14.862], [10.377, 4.601, 20.994], [5.513, 8.032, 18.86], [7.785, 6.354, 22.079], [2.544, 9.854, 22.092], [9.261, 9.852, 20.695], [0.084, 8.082, 18.793], [2.697, 4.318, 18.416], [6.537, 2.853, 20.489], [1.362, 2.736, 18.261], [0.252, 3.173, 16.763], [0.236, 1.077, 18.915], [7.785, 2.851, 22.078], [3.692, 8.104, 22.508], [5.123, 4.606, 20.972], [4.269, 4.625, 17.051], [6.835, 6.356, 18.344], [1.289, 2.848, 20.51], [4.008, 2.855, 20.693], [9.582, 7.922, 16.913], [4.328, 1.245, 16.949], [3.028, 6.212, 16.882], [5.122, 8.108, 20.97], [5.124, 1.106, 20.972], [0.48, 9.548, 16.637], [1.248, 8.105, 22.469], [8.931, 4.601, 22.51], [8.04, 4.57, 18.735], [10.378, 8.104, 20.994], [7.936, 3.458, 16.404], [2.647, 8.246, 18.368], [7.92, 8.567, 17.855], [1.248, 1.106, 22.469], [8.934, 1.1, 22.51], [1.832, 1.803, 12.356], [9.262, 6.354, 20.7], [3.691, 4.606, 22.507], [5.601, 2.845, 16.997], [8.292, 6.308, 16.865], [0.899, 6.176, 13.065], [1.834, 3.822, 13.827], [0.388, 9.82, 14.874], [1.418, 8.846, 13.726], [3.585, 3.592, 14.307], [10.271, 7.427, 13.436], [5.981, 0.468, 12.541], [0.705, 2.317, 13.556], [5.524, 6.375, 16.849]]}, "structure_after_r2SCAN": {"cell_angstrom": [10.5, 10.5, 28.0], "elements": "Si Si Si O O Si O Si O O O O O Si O Si O Si O O O Si O O Si O O O O O Si Si Si O Si Si O Si O O O O Si O Si O O O O O Si Si O O O Si Si O O O Si O O Si O O O O O O O O Hf O O O Hf O O O O O O O O O O O Hf Hf O O O O Hf O Hf Hf Hf Hf Hf O O O O Hf O Hf O Hf Hf O O O O Hf O O Hf O Hf Hf Hf O O Hf Hf O Hf Hf O O O O Hf O O O O O O O O O O O O Al O Al Al O Al O", "tags": "1000001001111010101000100000111111001100000110100011111111101111011010001222122122122221111112211121212112121222112111222112211122122121112212211111111111", "positions_angstrom": [[4.499, 6.505, 12.151], [4.351, 6.326, 9.071], [2.448, 8.462, 8.222], [2.838, 4.144, 6.382], [7.627, 9.33, 5.525], [5.653, 1.527, 7.972], [5.018, 0.892, 9.31], [7.677, 0.293, 6.219], [6.146, 0.677, 6.652], [9.963, 3.246, 12.938], [8.833, 7.161, 12.612], [3.978, 6.383, 10.628], [3.952, 7.877, 12.779], [7.079, 5.138, 6.325], [8.513, 10.271, 11.956], [1.261, 4.443, 6.632], [1.745, 4.426, 11.076], [0.442, 7.311, 6.573], [3.268, 10.36, 11.165], [1.574, 8.473, 6.839], [0.241, 3.421, 5.831], [9.214, 2.897, 6.147], [7.998, 4.729, 12.153], [8.537, 1.519, 5.488], [8.112, 7.9, 6.155], [5.745, 7.101, 8.913], [7.882, 7.853, 7.776], [10.353, 6.924, 8.024], [9.798, 3.771, 10.321], [7.869, 1.636, 13.886], [0.05, 7.57, 9.494], [9.555, 10.156, 10.709], [7.718, 6.292, 11.845], [0.185, 6.195, 10.312], [7.291, 6.694, 8.765], [4.309, 4.074, 7.061], [3.721, 10.358, 13.737], [4.872, 0.933, 13.444], [3.362, 9.729, 8.57], [4.557, 2.524, 7.373], [8.149, 4.062, 5.763], [8.451, 0.153, 7.637], [8.473, 1.536, 8.505], [9.481, 8.674, 10.032], [3.541, 0.38, 9.642], [7.405, 5.312, 7.917], [1.454, 8.36, 9.49], [3.285, 7.091, 8.137], [7.002, 2.208, 8.575], [9.685, 7.836, 5.72], [3.213, 8.82, 13.851], [8.971, 3.5, 11.713], [7.882, 6.529, 10.238], [3.615, 5.284, 12.871], [7.887, 2.301, 11.452], [7.586, 1.028, 12.418], [1.85, 0.749, 11.19], [9.263, 0.937, 9.779], [0.555, 10.285, 11.262], [4.376, 4.826, 8.495], [1.98, 4.924, 12.626], [6.123, 6.481, 12.259], [0.41, 0.917, 14.525], [0.598, 4.658, 9.885], [0.984, 4.418, 8.252], [2.218, 1.36, 9.673], [3.647, 8.412, 15.342], [9.368, 2.627, 7.745], [4.348, 2.403, 13.133], [7.318, 6.586, 5.59], [1.026, 5.926, 5.994], [5.529, 4.662, 6.135], [1.718, 9.745, 18.279], [4.493, 6.214, 20.551], [6.98, 0.968, 22.31], [4.493, 9.714, 20.553], [7.437, 2.709, 18.304], [7.022, 6.215, 20.353], [1.775, 6.21, 20.374], [5.926, 4.528, 18.664], [6.979, 4.466, 22.308], [4.181, 0.961, 22.371], [8.221, 0.908, 18.046], [9.42, 7.962, 22.374], [1.735, 4.461, 22.33], [6.98, 7.971, 22.303], [9.75, 2.708, 20.559], [2.985, 0.741, 17.673], [7.092, 9.804, 18.291], [4.598, 7.821, 16.96], [5.713, 0.995, 18.706], [0.644, 4.479, 18.732], [5.64, 9.694, 16.831], [7.022, 9.722, 20.349], [3.032, 6.212, 21.954], [5.568, 1.183, 14.952], [2.048, 6.118, 18.243], [9.876, 4.488, 17.08], [10.867, 0.959, 20.854], [6.867, 2.892, 15.007], [8.273, 9.713, 21.938], [0.709, 6.13, 16.722], [1.777, 9.713, 20.373], [5.294, 4.217, 14.922], [3.507, 2.845, 16.13], [3.032, 2.71, 21.954], [9.898, 8.307, 14.819], [10.864, 4.459, 20.856], [5.903, 7.909, 18.725], [8.273, 6.212, 21.941], [3.032, 9.712, 21.954], [9.749, 9.71, 20.557], [0.543, 7.916, 18.678], [3.132, 4.24, 18.367], [7.024, 2.711, 20.351], [1.852, 2.62, 18.023], [0.661, 3.048, 16.58], [0.721, 0.981, 18.766], [8.272, 2.709, 21.94], [4.18, 7.962, 22.37], [5.611, 4.464, 20.834], [4.672, 4.504, 17.008], [7.288, 6.251, 18.201], [1.777, 2.706, 20.372], [4.495, 2.713, 20.555], [9.977, 7.759, 16.836], [4.758, 1.042, 16.85], [3.451, 6.091, 16.77], [5.61, 7.966, 20.832], [5.612, 0.964, 20.834], [0.768, 9.437, 16.555], [1.736, 7.963, 22.331], [9.419, 4.459, 22.372], [8.498, 4.437, 18.603], [10.866, 7.962, 20.856], [8.296, 3.333, 16.295], [3.081, 8.13, 18.246], [8.342, 8.269, 17.928], [1.736, 0.963, 22.331], [9.422, 0.958, 22.372], [1.766, 1.82, 12.302], [9.75, 6.211, 20.562], [4.179, 4.463, 22.369], [5.978, 2.69, 16.895], [8.695, 6.148, 16.678], [1.009, 6.113, 13.088], [1.979, 3.775, 13.858], [0.538, 9.771, 14.825], [1.572, 8.806, 13.697], [3.726, 3.486, 14.341], [10.379, 7.368, 13.388], [6.044, 0.489, 12.415], [0.769, 2.316, 13.61], [5.943, 6.249, 16.734]]}, "run_times": ["melt and quench of 2 cells with the learned potential PET-MAD, 64 runs (154 atoms): 1,910 to 7,190 s each on 4 vCPUs (AMD EPYC, Intel Xeon).", "r²SCAN relaxation, 128 runs (154 atoms): 103 to 840 s each on 16 vCPUs (AMD EPYC, Intel Xeon).", "HSE06 single point, 4 runs (154 atoms): 361 to 595 s each on 16 vCPUs (AMD EPYC)."]}